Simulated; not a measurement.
{"what": "Modifying a surface, as before an etch: added Cl, on bare Ru(0001)", "coverage": "1 Cl atom in the cell, which is 1.3 per nm², or 1/12 for each (1×1) cell of the unreconstructed face", "series": "The coverage changes, through 1, 3, 4, 6, 9 and 12 in the cell.", "method": "Plane-wave PAW DFT in our DFT code, with a smooth cutoff centred on 570 eV, a shifted 4×4 mesh, a dipole correction, and Gaussian smearing of 0.2 eV, extrapolated to zero. Slabs and gases were relaxed in r²SCAN+rVV10. RPBE and rev-vdW-DF2 are single points on the r²SCAN+rVV10 structures and lattice, and of those only rev-vdW-DF2 has dispersion. The cell keeps the untreated lattice, so a modified layer can be strained. Energies have no zero-point, thermal or spin–orbit terms, and none is a barrier. Each slab's energy had a search for lower electronic states, spin-polarised ones included. Each gas is the lowest of a few shapes, in each functional's own lowest spin, which needn't be the measured ground state.", "starting_surface": "Ru₆₀, over 75.6 Å². The slab was cut from the bulk crystal, with 5 atomic layers. The lowest 2 are held at the bulk's places.", "search": "Basin hopping with short anneals, on the learned potentials PET-MAD-XS and PET-MAD-S (1.6), which have no spin, tried 7,859 structures, with the added atoms on the surface, in its bonds and beneath it. The lowest structures with other added elements were also tried here, first on a learned potential. The surface's own atoms could move, but none was added or lost. A structure didn't count if a molecule had come off, if two like added atoms had bonded, if one lay among the held atoms, or if it stood over 6 Å above the starting top. DFT calculated 3 of them and relaxed 2, with PET-MAD-S choosing the optimiser's steps. DFT ranked them without spin, apart from the few that had a search for lower states. The lowest in this cell needn't be the real surface's form, nor one that it can reach.", "known_errors": "This kind's check against measurements passed for structures, and missed for energies and levels. In r²SCAN+rVV10, 25 bond lengths of adatoms on metals, Si and Ge were off by a mean 1.3% (0.03 Å), and the commonest site was right in all 30 layers, though for I on Ni(100) the lowest structure was a rebuilt one, and not the measured overlayer. It overbound H, O, Cl and I on metals by a mean 12% of the bond to the free atom (0.41 eV in 14 cases, against a mark of 8%), and by 28% in the four with a halogen. On those 14, rev-vdW-DF2 erred by 12% and RPBE by 5%. They take the lowest calculated coverage, which can be below the measured one. In r²SCAN+rVV10, eight changes of a work function, ionisation energy or electron affinity were off by a mean 38% (0.51 eV, against a mark of 25%), and 11 of 12 measured signs were right. The largest error was 87% (2.6 eV), for O on diamond, where the search found a rebuilt layer that the real surface needn't have. Against nine measured enthalpies of reactions among main-group gases, the bare electronic energies were off by a mean 2% (0.16 eV) in r²SCAN+rVV10, 8% in RPBE, 5% in rev-vdW-DF2 and 2% in HSE06. Against four of tungsten's fluorides, which also lack spin–orbit coupling, r²SCAN+rVV10 overbound by a mean 7% (0.9 eV). Removal energies haven't been checked against measurements, and aren't etch rates. They can jump by several eV between coverages, with how well the hole heals. Of about 1,600 whose remaining atoms another calculation also reached, a fifth were over 10% lower with the rest in its lowest known form. RPBE's removal energies can be far below the others'. In one test each on Si, TiN and HfO₂, relaxing the slabs in RPBE at its own volume raised them by 1, 5 and 19% (up to 0.65 eV), which closed under a fifth of that difference. A second search, twice as hard and from another seed, ended over 0.05 eV a cell above or below the first in 3 of 78 plain overlayers, and in 33 of 76 rebuilt layers. Those 33 differed by a median 3% of the mean reaction energy (0.04 eV), and four by over 10%. On the same structures and one k-point, VASP differed from our DFT code by a mean 0.7% in both 173 reaction energies (0.01 eV) and 100 removal energies (0.03 eV). We relaxed two coverages of N on this face again in r²SCAN+rVV10, on a slab with two more free layers. That raised their mean energies from N₂ by 7 and 18% (0.10 and 0.03 eV), and moved their changes of the work function by under 10%.", "lowest_structure_in_r²SCAN+rVV10": "The added atoms lie on the surface, and break none of its back bonds.", "reaction_energies_eV (negative is downhill)": [{"reaction": "1/2 Cl₂(g) → Cl(surface)", "mean_from_the_starting_surface": {"r²SCAN+rVV10": -2.82, "RPBE": -2.04, "rev-vdW-DF2": -2.55}, "methods_on_its_sign": "they agree"}, {"reaction": "Cl(g) → Cl(surface)", "mean_from_the_starting_surface": {"r²SCAN+rVV10": -4.13, "RPBE": -3.33, "rev-vdW-DF2": -3.96}, "methods_on_its_sign": "they agree"}, {"reaction": "HCl(g) → Cl(surface) + 1/2 H₂(g)", "mean_from_the_starting_surface": {"r²SCAN+rVV10": -1.86, "RPBE": -1.13, "rev-vdW-DF2": -1.69}, "methods_on_its_sign": "they agree"}], "taking_off_an_atom": {"about": "The energy to take one atom of the surface into the gas, alone or with ligands from within 5 Å. PET-MAD-S ranked up to 12 unlike atoms that have enough within that reach, mostly with only their own and the nearest others, and DFT relaxed what the easiest of those left behind. That had no further search, so each value is an upper bound on its reaction's energy in this cell. A lone atom was taken from a modified site. Bonds and moves are net changes, since a like atom can drop into the hole. Only these products were tried.", "from_this_surface": [{"leaves_as": "Ru(g)", "its_unpaired_electrons_in_r²SCAN+rVV10": 4, "energy_eV": {"r²SCAN+rVV10": 8.32, "RPBE": 7.31, "rev-vdW-DF2": 8.7}, "methods_on_the_sign": "they agree", "bonds_cut": {"Ru–Ru": 9, "Ru–Cl": 1}, "atoms_tried": 1, "largest_move_of_the_rest_Å": 0.11}], "from_the_starting_surface": [{"leaves_as": "Ru(g)", "its_unpaired_electrons_in_r²SCAN+rVV10": 4, "energy_eV": {"r²SCAN+rVV10": 8.33, "RPBE": 7.4, "rev-vdW-DF2": 8.71}, "methods_on_the_sign": "they agree", "bonds_cut": {"Ru–Ru": 9}, "atoms_tried": 1, "largest_move_of_the_rest_Å": 0.05}]}, "the_modified_layer": {"about": "All in r²SCAN+rVV10, as means over each group. For the surface's own atoms, two numbers are the values before and after the modification. Bonds are judged by distance. A back bond joins two of the starting surface's atoms, other than H and terminal groups, and counts as broken once it's 25% longer or another atom has gone into it. ICOHP (more negative for a stronger covalent bond, and not a bond energy) and the bond order ICOBI come from our DFT code's own, still provisional projection, and compare only between bonds of the same elements. Bader's charges are left out where their basins are in doubt. Löwdin's depend on the projection, and show only trends.", "added_atoms": [{"atoms": "1 Cl, bonded to 3 Ru, in an fcc hollow", "height_over_those_Å": 1.92, "Bader_charge_e": -0.49, "Löwdin_charge_e": -0.23, "Cl–Ru": {"length_Å": 2.477, "ICOHP_eV": -1.84, "ICOBI": 0.27}}], "lowest_and_highest_added_atom_over_the_starting_top_Å": [1.94, 1.94], "mean_distance_to_the_nearest_like_added_atom_Å": {"Cl": 9.34}, "the_surface's_atoms": [{"atoms": "3 Ru, bonded to 1 Cl of the added atoms", "rise_Å": 0.01, "Bader_charge_e": [-0.06, 0.08], "change_of_Löwdin_charge_e": 0.07, "back_bonds_an_atom": {"before": 9.0, "kept": 9.0}, "kept_back_bonds": {"to": "Ru", "length_Å": [2.656, 2.673], "ICOHP_eV": [-1.57, -1.48], "ICOBI": [0.358, 0.333]}}], "broken_back_bonds_in_the_cell": 0}, "levels_eV": {"work_function_before_and_after": {"r²SCAN+rVV10": [5.08, 5.03], "RPBE": [4.8, 4.76], "rev-vdW-DF2": [5.23, 5.16]}, "its_change": {"r²SCAN+rVV10": -0.05, "RPBE": -0.04, "rev-vdW-DF2": -0.07}}, "other_structures": {"others_that_r²SCAN+rVV10_relaxed_to_within_0.01_to_0.2_eV_a_cell": 1, "some_with_other_sites_or_bonds (which needn't be the next lowest)": [{"r²SCAN+rVV10_energy_above_this_one_eV_a_cell": 0.04, "added_atoms": "1 Cl bonded to 3 Ru, in an hcp hollow. Broken bonds of the surface's own: 0."}]}, "structure": {"about": "Relaxed in r²SCAN+rVV10, in Cartesian Å, and without its 36 deepest atoms.", "cell": [[9.343, 0.0, 0.0], [-4.671, 8.091, 0.0], [0.0, 0.0, 28.0]], "added": ["Cl 0.00 5.39 12.38"], "others": ["Ru 0.78 6.75 10.46", "Ru 0.78 4.04 10.46", "Ru -1.56 5.39 10.46", "Ru 5.44 4.03 10.44", "Ru 0.77 1.33 10.44", "Ru 7.80 0.00 10.44", "Ru 5.44 1.37 10.44", "Ru 5.44 6.76 10.44", "Ru 3.13 2.69 10.44", "Ru 3.15 5.39 10.44", "Ru 3.10 0.03 10.44", "Ru 7.77 2.67 10.44", "Ru 6.22 5.39 8.40", "Ru 1.56 2.69 8.40", "Ru 6.23 0.01 8.40", "Ru 1.56 0.00 8.40", "Ru 3.90 4.04 8.40", "Ru 3.89 6.74 8.40", "Ru 3.89 1.35 8.40", "Ru 6.23 2.70 8.40", "Ru 8.56 1.35 8.40", "Ru 1.56 5.39 8.40", "Ru -0.78 6.75 8.40", "Ru -0.78 4.04 8.40"]}, "run_times": ["r²SCAN+rVV10 relaxation of the starting surface in our DFT code, with other functionals' single points (60 atoms): 1,466 s on 16 vCPUs (AMD EPYC).", "r²SCAN+rVV10 relaxations of a gas in our DFT code, with other functionals' single points, 5 runs (1 to 2 atoms): 29 to 407 s each on 8 vCPUs (AMD EPYC).", "relaxations with the treatment undone, on the learned potential PET-MAD-S (1.6): 13 s on 32 vCPUs (Intel Xeon 6975P-C).", "r²SCAN+rVV10 relaxations of the surfaces that products leave behind, in our DFT code, with other functionals' single points, 2 runs (59 to 60 atoms): 719 to 1,498 s each on 32 vCPUs (AMD EPYC, Intel Xeon).", "basin hopping on the learned potentials PET-MAD-XS and PET-MAD-S (1.6), 2 runs (61 atoms): 609 to 637 s each on 16 vCPUs (AMD EPYC).", "r²SCAN+rVV10 relaxations of a coverage's candidates in our DFT code, with other functionals' single points (61 atoms): 1,455 s on 32 vCPUs (AMD EPYC).", "relaxations with a learned potential, and not DFT (61 atoms): 1 s on one shared H100."]}